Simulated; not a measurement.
{"formula": "Ca2Pt2Zn3Ga", "space_group": "Cm", "property": "electric field gradients and quadrupole couplings", "method": {"name": "r²SCAN", "program": "dft", "known_error": "These runs use's own PAW data, which differ from the ground state's."}, "notes": ["The gradients are for atoms at rest. Vzz is the tensor's principal value of largest size. A coupling is the size of eQVzz/h, for the isotope's tabulated quadrupole moment Q (Stone, IAEA, INDC(NDS)-0833, 2021). A site's number counts its element's sites in the structure's order.", "Spin–orbit coupling is left out, which can move the gradients at and beside Pt. In our tests it moved some heavy elements' by next to nothing, and Bi's in Bi₂Se₃ by over half."], "caution": "Some of these results are doubtful; see the notes after them.", "values": {"sites": {"Ca1": {"Vzz_1e21_V_per_m2": -2.86, "asymmetry": 0.98, "isotope": "43Ca", "quadrupole_coupling_size_MHz": 2.82, "highest_NQR_line_MHz": 0.541}, "Ca2": {"Vzz_1e21_V_per_m2": 3.16, "asymmetry": 0.81, "isotope": "43Ca", "quadrupole_coupling_size_MHz": 3.11, "highest_NQR_line_MHz": 0.621}, "Pt1": {"Vzz_1e21_V_per_m2": 16.8, "asymmetry": 0.06, "Vzz_axis": "towards a neighbouring Ca"}, "Pt2": {"Vzz_1e21_V_per_m2": 11.5, "asymmetry": 0.83, "Vzz_axis": "along a"}, "Zn1": {"Vzz_1e21_V_per_m2": 5.13, "asymmetry": 0.48, "isotope": "67Zn", "quadrupole_coupling_size_MHz": 15.1, "highest_NQR_line_MHz": 4.36}, "Zn2": {"Vzz_1e21_V_per_m2": 2.6, "asymmetry": 0.08, "isotope": "67Zn", "quadrupole_coupling_size_MHz": 7.67, "highest_NQR_line_MHz": 2.3}, "Zn3": {"Vzz_1e21_V_per_m2": 5.04, "asymmetry": 0.77, "isotope": "67Zn", "quadrupole_coupling_size_MHz": 14.9, "highest_NQR_line_MHz": 4.08}, "Ga": {"Vzz_1e21_V_per_m2": 4.03, "asymmetry": 0.48, "isotope": "69Ga", "quadrupole_coupling_size_MHz": 16.7, "highest_NQR_line_MHz": 8.66}}}, "structure": {"cell": {"a": 10.157, "b": 4.173, "c": 7.227, "beta": 90.94}, "sites": [["Ca", "2a", 0, 0, 0], ["Ca", "2a", 0.1343, 0, 0.5008], ["Pt", "2a", 0.2825, 0, 0.9889], ["Pt", "2a", 0.849, 0, 0.5065], ["Zn", "2a", 0.4107, 0, 0.3067], ["Zn", "2a", 0.4284, 0, 0.6893], ["Zn", "2a", 0.7252, 0, 0.1929], ["Ga", "2a", 0.7128, 0, 0.8053]], "relaxed_in": "r²SCAN", "starting_structure": "a calculated one from the Open Quantum Materials Database"}, "ground_state": {"method": "r²SCAN", "program": "dft", "energy_above_hull_meV_per_atom": 26, "magnetic_order": "none"}, "notes_on_the_results": {"notes": ["By Löwdin's projections in the DFT code, Pt1's d orbitals hold 9.22 electrons, and dxy + dx²−y² − (dxz + dyz)/2 − dz² is −0.06, with z along the axis of Vzz; Pt2's d orbitals hold 9.27 electrons, and dxy + dx²−y² − (dxz + dyz)/2 − dz² is −0.01, with z along the axis of Vzz. These counts move charge from anions to cations, so they compare only between sites with like neighbours, and to about 0.03 electron. A positive imbalance makes Vzz more positive, but uneven p orbitals, which aren't counted, often outweigh it.", "The gradient at Pt1 and Pt2 is what is left of large parts that cancel.", "At Ca1, Ca2, Zn1, Zn2, Zn3 and Ga, a coarser mesh of k-points may change the gradient by up to a quarter, or by 0.04 × 10²¹ V/m² where it is small.", "We haven't compared a gradient at Pt1 and Pt2 with measurement, so the known error doesn't cover it.", "Where the asymmetry is near 1, Vzz's sign and axis say little."]}, "run_times": {"this_property": ["r²SCAN single point with electric field gradients (8 atoms, 2,560 k-points): 74 s on 16 vCPUs (Intel Xeon).", "r²SCAN single point with electric field gradients on a coarser k-mesh as a check (8 atoms, 1,344 k-points): 2.6 min on 4 vCPUs (Intel Xeon).", "r²SCAN single point (8 atoms, 576 k-points): 28 s on 16 vCPUs (AMD EPYC).", "Together these used 38 vCPU-minutes."]}}